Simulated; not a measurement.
{"material": "amorphous Sc₀.₆Ca₀.₄O₁.₃ on GaN", "family": "amorphous insulators on GaN and silicon carbide", "design": {"channel": "GaN", "host": "Sc", "guest": "Ca", "share": 0.4, "nitrogen": 0}, "what": "one cell of amorphous Sc₀.₆Ca₀.₄O₁.₃", "formula": "Ca19Sc28O61", "method": "Quenched from the melt with the learned potential PET-MAD, which also gave the vibrations, and relaxed with its cell in r²SCAN (our DFT code). The gap with vibrations is from one snapshot, so its difference from the gap at rest is noisy. A gap is at Γ. It passes over one filled level for every 20 anions, and up to as many empty ones that are spread over fewer than ten atoms. Our DFT code is version 0.2.0, and VASP is version 6.6.1, in our patched build r10. PET-MAD gives forces in two ways, as the gradient of its energy and by a quicker direct prediction, which needn't agree with it. This cell was quenched with the gradient, and the glasses in the method's own check against measurements with the direct forces. The optical permittivity is from r²SCAN in VASP.", "check_against_measurements": {"summary": "Barriers for holes were compared with 18 photoemission values from three groups, mostly of simple oxides on GaN. A change of insulator within one group's values was 0.63 eV off, against 1.03 eV for predicting no change, but among the metal oxides alone it was hardly better than predicting no change. Barriers for electrons failed the same check (1.6 eV off, no better than no change), and oxynitrides, the interface's own dipole and the other properties are unchecked.", "properties": {"barrier for holes": {"bar": "missed, with an error in a change of 0.63 eV, where 0.5 was allowed and predicting no change gives 1.03", "least_change_taken_as_resolved": "0.65 eV"}}, "failed": {"barrier for electrons": "an error in a change of 1.63 eV, against a bar of 0.50 and 1.60 for predicting no change"}}, "known_limit": "Against 12 measured cases on GaN and SiC, ten of this method's conduction edges were within about 0.8 eV, as often high as low. MgO's was about 3 eV too low, and that of an oxide of Al and Ti 1.5 eV too high. So a change in the barrier for electrons between insulators was no better than predicting none.", "caveats": ["By our own rule, a cell is partly crystallised if its cations' strongest Bragg peak is over half a perfect crystal's. Glassy ones have 0.15 to 0.4 of it, and some lie between.", "The hybrid's gaps of these glasses can miss those of real films by about 2 eV either way. Silica's is 9.9 eV against a measured 8.9 (Afanas'ev and Stesmans, 2000), and MgO's barriers on GaN are 2.3 eV for holes and 0.1 for electrons, against a measured 1.2 and 2.8 (Supardan and colleagues, 2019)."], "quench_ps": 13.8, "partly_crystallised": false, "density_g_cm3": 3.386, "optical_permittivity_zz": 3.743, "gap_ev": {"r2scan": 4.125, "hse06": 5.158, "dielectric_dependent_pbe0": 6.054, "dielectric_dependent_pbe0_with_vibrations": 5.558}, "cations": {"Ca": {"anions_around": 5.947, "median_bond_angstrom": 2.39}, "Sc": {"anions_around": 5.393, "median_bond_angstrom": 2.09}}, "largest_force_left_ev_angstrom": 0.024, "structure_from_learned_potential": {"lattice_angstrom": [[11.412, 0.0, 0.0], [0.0, 11.412, 0.0], [0.0, 0.0, 11.412]], "sites_fractional": [["O", 0.9652, 0.5588, 0.3248], ["O", 0.3339, 0.2168, 0.6834], ["O", 0.6399, 0.4651, 0.1535], ["Sc", 0.2494, 0.2521, 0.212], ["O", 0.2998, 0.165, 0.9808], ["O", 0.8947, 0.0354, 0.5397], ["Sc", 0.4909, 0.8553, 0.0657], ["Sc", 0.2265, 0.7272, 0.0801], ["Sc", 0.4694, 0.9163, 0.6996], ["O", 0.3205, 0.8872, 0.0638], ["Ca", 0.1961, 0.0027, 0.9537], ["O", 0.5472, 0.0822, 0.7222], ["O", 0.1142, 0.9152, 0.6604], ["Sc", 0.7925, 0.5301, 0.8515], ["Sc", 0.3929, 0.1408, 0.8226], ["O", 0.8589, 0.2076, 0.9895], ["Ca", 0.495, 0.1947, 0.5649], ["Sc", 0.9388, 0.1908, 0.6051], ["O", 0.529, 0.8501, 0.8929], ["O", 0.672, 0.5144, 0.4767], ["Ca", 0.5335, 0.3429, 0.2776], ["Ca", 0.0297, 0.0424, 0.381], ["Ca", 0.2567, 0.9721, 0.2316], ["Sc", 0.9711, 0.5688, 0.651], ["O", 0.7114, 0.0575, 0.9051], ["O", 0.408, 0.9675, 0.5408], ["Ca", 0.0116, 0.4804, 0.1424], ["O", 0.9789, 0.5069, 0.8297], ["O", 0.4079, 0.8588, 0.3074], ["O", 0.0671, 0.3162, 0.0242], ["Ca", 0.9521, 0.8809, 0.1058], ["O", 0.5922, 0.3241, 0.6767], ["O", 0.8469, 0.7369, 0.2064], ["O", 0.3754, 0.7574, 0.715], ["Sc", 0.7261, 0.0558, 0.0819], ["O", 0.5804, 0.7085, 0.1316], ["Ca", 0.5103, 0.0192, 0.3459], ["O", 0.7031, 0.6832, 0.873], ["O", 0.5684, 0.994, 0.1384], ["Ca", 0.4748, 0.1813, 0.0791], ["O", 0.7723, 0.8671, 0.0204], ["O", 0.8387, 0.5344, 0.0342], ["O", 0.1638, 0.7681, 0.9161], ["Sc", 0.7234, 0.0174, 0.6202], ["Sc", 0.3149, 0.8356, 0.4547], ["Ca", 0.7614, 0.5733, 0.3114], ["Ca", 0.7758, 0.8794, 0.3401], ["O", 0.0068, 0.2131, 0.7748], ["O", 0.1335, 0.6642, 0.7028], ["O", 0.1679, 0.3843, 0.2761], ["Sc", 0.2347, 0.597, 0.5731], ["O", 0.6523, 0.7363, 0.3867], ["Ca", 0.2572, 0.3701, 0.9804], ["Sc", 0.9804, 0.1794, 0.1158], ["O", 0.4592, 0.5566, 0.9278], ["O", 0.7521, 0.3673, 0.8904], ["Sc", 0.7571, 0.3557, 0.0814], ["Sc", 0.0311, 0.7206, 0.3371], ["O", 0.4776, 0.5238, 0.3249], ["O", 0.956, 0.8539, 0.4155], ["Sc", 0.7086, 0.873, 0.8526], ["O", 0.3839, 0.3722, 0.1353], ["Sc", 0.218, 0.8182, 0.7593], ["Ca", 0.2808, 0.5387, 0.307], ["O", 0.2378, 0.453, 0.8078], ["O", 0.6738, 0.028, 0.4511], ["O", 0.8525, 0.9339, 0.7515], ["O", 0.3125, 0.9821, 0.7868], ["O", 0.8096, 0.498, 0.6744], ["Sc", 0.6542, 0.2244, 0.8115], ["O", 0.3607, 0.6527, 0.1674], ["Ca", 0.0181, 0.3806, 0.4017], ["Sc", 0.5011, 0.7057, 0.3097], ["O", 0.896, 0.7146, 0.6062], ["O", 0.1236, 0.1237, 0.2109], ["Sc", 0.9585, 0.8755, 0.6021], ["O", 0.6152, 0.278, 0.437], ["O", 0.861, 0.2975, 0.4906], ["O", 0.1995, 0.9595, 0.4158], ["Sc", 0.7479, 0.6949, 0.068], ["Sc", 0.8912, 0.0767, 0.855], ["O", 0.861, 0.0438, 0.2102], ["O", 0.094, 0.2007, 0.5206], ["Ca", 0.4434, 0.4215, 0.7656], ["O", 0.1828, 0.6888, 0.4306], ["Sc", 0.5141, 0.6787, 0.8181], ["O", 0.5026, 0.2599, 0.8961], ["O", 0.3442, 0.4559, 0.5635], ["O", 0.3848, 0.158, 0.27], ["O", 0.5446, 0.5799, 0.6801], ["O", 0.6396, 0.8601, 0.6763], ["Sc", 0.9557, 0.3294, 0.8907], ["Ca", 0.2277, 0.0606, 0.5911], ["Sc", 0.4816, 0.5366, 0.1007], ["Ca", 0.7669, 0.1916, 0.3445], ["O", 0.6618, 0.2153, 0.1526], ["Ca", 0.7029, 0.6796, 0.59], ["O", 0.0927, 0.4844, 0.5573], ["Sc", 0.1369, 0.5833, 0.8668], ["O", 0.0042, 0.0295, 0.9853], ["O", 0.786, 0.1666, 0.7033], ["O", 0.8897, 0.3161, 0.2063], ["Sc", 0.4939, 0.5326, 0.5093], ["Ca", 0.1874, 0.3367, 0.65], ["O", 0.1136, 0.7976, 0.1938], ["Sc", 0.7181, 0.376, 0.5643], ["O", 0.1643, 0.5605, 0.0389], ["O", 0.4049, 0.6794, 0.4739]]}, "structure_after_r2scan": {"lattice_angstrom": [[11.83, 0.022, -0.005], [0.022, 11.045, -0.04], [-0.005, -0.04, 11.246]], "sites_fractional": [["O", 0.9924, 0.5621, 0.3413], ["O", 0.314, 0.2343, 0.6977], ["O", 0.6758, 0.5002, 0.1546], ["Sc", 0.2371, 0.2305, 0.1767], ["O", 0.296, 0.1697, 0.0024], ["O", 0.8897, 0.0262, 0.5284], ["Sc", 0.4804, 0.8641, 0.0659], ["Sc", 0.2165, 0.726, 0.0732], ["Sc", 0.4639, 0.9188, 0.7031], ["O", 0.3147, 0.8811, 0.0633], ["Ca", 0.1861, 0.0045, 0.9663], ["O", 0.5192, 0.0863, 0.7412], ["O", 0.0903, 0.9579, 0.6796], ["Sc", 0.7916, 0.5063, 0.8404], ["Sc", 0.3752, 0.1483, 0.8367], ["O", 0.8685, 0.22, 0.9879], ["Ca", 0.4695, 0.1981, 0.5717], ["Sc", 0.9292, 0.1879, 0.6005], ["O", 0.5234, 0.8406, 0.8871], ["O", 0.6556, 0.4863, 0.4612], ["Ca", 0.5753, 0.3718, 0.2969], ["Ca", 0.0489, 0.0291, 0.3906], ["Ca", 0.2674, 0.9606, 0.2438], ["Sc", 0.953, 0.5655, 0.6296], ["O", 0.7122, 0.067, 0.9042], ["O", 0.4176, 0.9894, 0.543], ["Ca", 0.0201, 0.4762, 0.1533], ["O", 0.9769, 0.4988, 0.8002], ["O", 0.4272, 0.8604, 0.3043], ["O", 0.0879, 0.2999, 0.0355], ["Ca", 0.9493, 0.8613, 0.0919], ["O", 0.5725, 0.3298, 0.6718], ["O", 0.8559, 0.709, 0.1839], ["O", 0.3182, 0.7679, 0.6482], ["Sc", 0.721, 0.0479, 0.0838], ["O", 0.5656, 0.7176, 0.1275], ["Ca", 0.5172, 0.0393, 0.3443], ["O", 0.7107, 0.6647, 0.8878], ["O", 0.5624, 0.0054, 0.1282], ["Ca", 0.4783, 0.1984, 0.0902], ["O", 0.7582, 0.8663, 0.026], ["O", 0.8788, 0.4757, 0.0051], ["O", 0.1488, 0.7844, 0.9107], ["Sc", 0.7248, 0.0125, 0.5996], ["Sc", 0.3437, 0.8269, 0.4707], ["Ca", 0.7992, 0.5628, 0.3259], ["Ca", 0.8131, 0.8721, 0.3439], ["O", 0.9901, 0.224, 0.7727], ["O", 0.0887, 0.6955, 0.6842], ["O", 0.1715, 0.3757, 0.2569], ["Sc", 0.2264, 0.596, 0.5955], ["O", 0.6993, 0.7245, 0.3764], ["Ca", 0.2801, 0.4409, 0.0032], ["Sc", 0.9771, 0.1672, 0.122], ["O", 0.4537, 0.5434, 0.9389], ["O", 0.7076, 0.3671, 0.8982], ["Sc", 0.765, 0.3538, 0.0764], ["Sc", 0.0781, 0.7168, 0.3529], ["O", 0.4835, 0.5527, 0.3195], ["O", 0.9852, 0.8391, 0.4295], ["Sc", 0.7064, 0.8845, 0.8519], ["O", 0.4138, 0.3797, 0.1533], ["Sc", 0.1945, 0.8391, 0.7467], ["Ca", 0.2988, 0.5088, 0.3166], ["O", 0.2319, 0.5005, 0.7876], ["O", 0.686, 0.9977, 0.4292], ["O", 0.845, 0.9378, 0.7517], ["O", 0.3059, 0.9806, 0.7916], ["O", 0.797, 0.486, 0.6629], ["Sc", 0.6309, 0.2249, 0.8099], ["O", 0.3276, 0.6115, 0.1391], ["Ca", 0.0348, 0.3644, 0.4001], ["Sc", 0.5426, 0.7252, 0.3222], ["O", 0.8677, 0.716, 0.6015], ["O", 0.1193, 0.0999, 0.2063], ["Sc", 0.9577, 0.867, 0.614], ["O", 0.6072, 0.2364, 0.4366], ["O", 0.8617, 0.3006, 0.4826], ["O", 0.2126, 0.94, 0.4314], ["Sc", 0.7315, 0.6805, 0.0779], ["Sc", 0.8922, 0.0871, 0.8554], ["O", 0.8625, 0.0338, 0.2049], ["O", 0.086, 0.1974, 0.5237], ["Ca", 0.4256, 0.4249, 0.7605], ["O", 0.2294, 0.673, 0.4303], ["Sc", 0.5415, 0.6599, 0.849], ["O", 0.486, 0.2676, 0.8986], ["O", 0.3484, 0.4716, 0.5473], ["O", 0.3643, 0.1424, 0.257], ["O", 0.5383, 0.5885, 0.6926], ["O", 0.6352, 0.8716, 0.6788], ["Sc", 0.9775, 0.3431, 0.915], ["Ca", 0.2281, 0.066, 0.5927], ["Sc", 0.4853, 0.5432, 0.1189], ["Ca", 0.7757, 0.1774, 0.3404], ["O", 0.6693, 0.2214, 0.1615], ["Ca", 0.6852, 0.69, 0.5811], ["O", 0.0917, 0.4804, 0.5616], ["Sc", 0.1075, 0.6064, 0.8503], ["O", 0.995, 0.025, 0.9809], ["O", 0.7617, 0.1777, 0.6768], ["O", 0.899, 0.3097, 0.2158], ["Sc", 0.497, 0.5452, 0.5165], ["Ca", 0.1512, 0.3339, 0.6807], ["O", 0.1142, 0.7976, 0.1953], ["Sc", 0.709, 0.3521, 0.566], ["O", 0.1314, 0.5682, 0.0194], ["O", 0.4919, 0.7217, 0.4929]]}, "run_times": ["r²SCAN and HSE06 on the channel's crystal in our DFT code (4 atoms): 11 s on 16 vCPUs (Intel Xeon).", "melt and quench of the insulator on the channel with PET-MAD, 10 runs (292 atoms): 1,396 to 2,724 s each on 16 vCPUs (AMD EPYC).", "r²SCAN relaxation of the stack in our DFT code, 10 runs (382 atoms): 433 to 1,124 s each on 16 vCPUs (Intel Xeon).", "melt, quench and vibrations of the glass with PET-MAD, on its energy's gradient, 6 runs (108 atoms): 2,335 to 2,747 s each on 4 vCPUs (Intel Xeon).", "r²SCAN relaxation of the glass in our DFT code, 6 runs (108 atoms): 137 to 503 s each on 16 vCPUs (AMD EPYC, Intel Xeon).", "levels of the glass in our DFT code, once with HSE06 and twice with dielectric-dependent PBE0, 6 runs (108 atoms): 348 to 653 s each on 16 vCPUs (AMD EPYC, Intel Xeon)."]}